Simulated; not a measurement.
{"formula": "TlHg2UCl6", "space_group": "Fm-3m", "property": "band gap", "method": {"name": "HSE06, without phonons or spin–orbit coupling", "program": "dft", "known_error": "We have no test on such magnets, and in our tests on four magnetic dioxides of actinides HSE06 missed the measured gap by 0.3 eV on average."}, "notes": ["Whether the gap is direct is judged in the zone of the magnetic cell, which is twice as large as the crystal's primitive cell and folds its bands.", "Spin–orbit coupling, which is left out, may narrow this gap.", "In our tests on 202 insulators with thallium, it took 0.15 eV off the gap in the median, and up to 1.0.", "The remaining notes are on the crystal's structure and ground state.", "The ground state's moments on uranium are the spins alone, without the orbital moments that spin–orbit coupling brings. The real moments on uranium, and their order, may be quite different, or they may vanish.", "r²SCAN+U can choose the wrong magnetic order, or give one to a crystal that really has none."], "values": {"band_gap_eV": 1.85, "gap_type": "direct", "least_direct_gap_eV": 1.85, "band_gap_with_spin_orbit_eV": null, "sizes_of_the_largest_moments_within_atomic_spheres_μB": {"U": 1.07}}, "structure": {"cell": {"a": 11.411}, "sites": [["Tl", "4a", 0, 0, 0], ["Hg", "8c", 0.25, 0.25, 0.25], ["U", "4b", 0.5, 0.5, 0.5], ["Cl", "24e", 0.278, 0, 0]], "relaxed_in": "r²SCAN+U (U = 1 eV on uranium)", "starting_structure": "a calculated one from the Alexandria database"}, "ground_state": {"method": "r²SCAN+U", "program": "dft", "energy_above_hull_meV_per_atom": 147, "band_gap_eV": 1.2, "band_gap_with_spin_orbit_eV": 1.02, "magnetic_order": "antiferromagnetic"}, "notes_on_the_results": {"notes": ["HSE06 with spin–orbit coupling isn't set up here for magnets. The change that the coupling makes in r²SCAN+U would leave a gap of 1.67 eV, but what it does to this partly filled shell there needn't hold in HSE06.", "The remaining notes are on the crystal's structure and ground state.", "The spins lie 8.1 Å or more apart and hardly couple, so they would be paramagnetic at all but the lowest temperatures."]}, "run_times": {"this_property": ["HSE06 single point with band energies, 2 runs (20 atoms, 16 k-points, bands at 2 k-points, spin-polarised): 4.0 to 4.5 min each on 32 vCPUs (Intel Xeon).", "PBEsol+U single point, 2 runs (20 atoms, 4 k-points, spin-polarised): 30 to 31 s each on 4 vCPUs (Intel Xeon).", "PBEsol+U search for the lowest filling of the orbitals (20 atoms, 4 k-points, spin-polarised, light settings): 2.0 min on 4 vCPUs (Intel Xeon).", "Together these used 4.8 vCPU-hours."]}}